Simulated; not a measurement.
{"formula": "KBa2AcS4", "space_group": "P2/m", "property": "relaxed structure and formation energy", "method": {"name": "r²SCAN+rVV10", "program": "dft", "known_error": "On compounds with a large volume per atom in our tests, it missed measured formation enthalpies by 0.06 eV per atom and volumes by 1.7% on average."}, "notes": ["A learned potential took the relaxation's first steps, and DFT finished it. No distortion of lower symmetry was looked for, except any that an order of spins or orbitals brings, so the crystal may be unstable against one.", "The values with spin–orbit coupling rest on a further run, with no atom moved. All the others leave it out.", "The hull is built from a list of measured and predicted phases of these elements, in the same method. Most of those were relaxed by a learned potential and then loosely by DFT, which in a few left the potential's cell as it was.", "A label such as Ba1 counts that element's sites, in the structure's order.", "The formation energy is relative to bcc K, bcc Ba, fcc Ac and orthorhombic S₈.", "Our list of phases has no other structure of this formula, so none was compared.", "Actinium has no stable isotope, so this crystal is radioactive.", "The gap in r²SCAN+rVV10 is typically 20 to 30% too narrow, by our tests."], "values": {"formation_energy_eV_per_atom": -2.278, "energy_above_hull_meV_per_atom": 42, "cohesive_energy_eV_per_atom": 4.97, "band_gap_eV": 1.94, "gap_is_direct": true, "least_direct_gap_eV": 1.94, "density_g_per_cm3": 4.45, "volume_Å3_per_atom": 31.17, "magnetic_order": "none", "formation_energy_with_spin_orbit_eV_per_atom": -2.277, "band_gap_with_spin_orbit_eV": 1.91, "least_direct_gap_with_spin_orbit_eV": 1.91, "dimensions_of_bonding": 3, "is_polar": false, "nearest_neighbours_Å": {"Ac–S": 3.0, "Ba–S": 3.12, "K–S": 3.13}, "neighbours": {"K": "6 S (2 at 3.13 and 4 at 3.21 Å) [KS₆ octahedron, angles 86 to 94°]", "Ba1": "6 S (2 at 3.24 and 4 at 3.25 Å) [BaS₆ octahedron, angles 87 to 93°]", "Ba2": "6 S at 3.12 Å [BaS₆ octahedron, angles 86 to 94°]", "Ac": "6 S (2 at 3.00 and 4 at 3.07 Å) [AcS₆ octahedron, angles 87 to 93°]", "S1": "2 Ac at 3.07 Å, 3 Ba (1 at 3.12 and 2 at 3.25 Å) and 1 K at 3.13 Å", "S2": "1 Ac at 3.00 Å, 3 Ba (2 at 3.12 and 1 at 3.24 Å) and 2 K at 3.21 Å"}, "lowest_mixture_of_other_formulas": [{"formula": "BaS", "space_group": "Fm-3m", "share_of_atoms": 0.5, "formation_energy_eV_per_atom": -2.448, "structure_is_from": "the Materials Project"}, {"formula": "KAcS2", "space_group": "R-3m", "share_of_atoms": 0.5, "formation_energy_eV_per_atom": -2.193, "structure_is_by_analogy": true}], "energy_above_that_mixture_meV_per_atom": 42}, "structure": {"cell": {"a": 7.671, "b": 4.467, "c": 7.686, "beta": 108.76}, "sites": [["K", "1a", 0, 0, 0], ["Ba", "1e", 0.5, 0.5, 0], ["Ba", "1g", 0.5, 0, 0.5], ["Ac", "1f", 0, 0.5, 0.5], ["S", "2m", 0.2363, 0, 0.735], ["S", "2n", 0.2472, 0.5, 0.2665]], "relaxed_in": "r²SCAN+rVV10", "before_relaxation": {"source": "a calculated one from the Alexandria database", "space_group": "P2/m", "cell": {"a": 7.729, "b": 4.503, "c": 7.77, "beta": 108.69}, "sites": [["K", "1a", 0, 0, 0], ["Ba", "1e", 0.5, 0.5, 0], ["Ba", "1g", 0.5, 0, 0.5], ["Ac", "1f", 0, 0.5, 0.5], ["S", "2m", 0.2352, 0, 0.7331], ["S", "2n", 0.2466, 0.5, 0.2687]]}}, "notes_on_the_results": {"notes": ["Through its 6 S, Ba1 shares edges with 6 Ba and 2 Ac, and corners with 6 Ac. Through its 6 S, Ba2 shares edges with 6 Ba and 4 Ac. Through its 6 S, Ac shares edges with 6 Ba and 2 Ac, and corners with 6 Ba. That count leaves out K.", "No moments survive from a start with parallel spins.", "The band gap is direct, at Γ."]}, "run_times": {"relaxation_and_ground_state": ["The learned potential PET-MAD, first guess at the structure, which DFT may not use (8 atoms): 12 s on 4 vCPUs (Intel Xeon).", "r²SCAN+rVV10 single point, 3 runs (8 atoms): from 20 s (32 k-points) to 53 s (36 k-points, spin-polarised) on 4 vCPUs (Intel Xeon), summing to 99 s.", "r²SCAN+rVV10 relaxation (8 atoms, 36 k-points, 4 steps): 59 s on 4 vCPUs (Intel Xeon).", "r²SCAN+rVV10 single point with band energies (8 atoms, 36 k-points, bands at 94 k-points): 9 s on 16 vCPUs (Intel Xeon).", "r²SCAN+rVV10 single point with band energies (8 atoms, 36 k-points, bands at 5 k-points): 20 s on 4 vCPUs (Intel Xeon).", "r²SCAN+rVV10+SOC single point with band energies (8 atoms, 32 k-points, bands at 11 k-points): 44 s on 16 vCPUs (Intel Xeon).", "Together these used 27 vCPU-minutes."]}}